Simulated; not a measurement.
{"formula": "LaAg6Zn2", "space_group": "P4/mmm", "property": "Bader charges", "method": {"name": "r²SCAN, with Bader's analysis of the density", "program": "our DFT code", "known_error": "In our tests on over 100 crystals, our DFT code's and VASP's mean charges of an element differed by 0.01 e in the median, and by about 0.3 e at most, in perchlorates, where our DFT code's match a calculation with all the electrons."}, "notes": ["Sites are numbered by element in the order of the structure's list, and are given only where an element's atoms differ by 0.05 e or more.", "A Bader charge is not an oxidation state: in a salt it's usually smaller, and in an alloy it also counts how the atoms share the space.", "Our own script averages the atoms' charges, and gives any maximum of the density on a bond between two like atoms of a non-metal or metalloid to those atoms.", "Electrons between the atoms, as in an electride, count as an atom's unless the density has a maximum there."], "structure": {"cell": {"a": 4.275, "c": 9.462}, "sites": [["La", "1a", 0, 0, 0], ["Ag", "1b", 0, 0, 0.5], ["Ag", "1d", 0.5, 0.5, 0.5], ["Ag", "4i", 0, 0.5, 0.2947], ["Zn", "2h", 0.5, 0.5, 0.1335]], "relaxed_in": "r²SCAN", "starting_structure": "a calculated one from the Alexandria database"}, "values": {"mean_charges_e": {"La": 1.52, "Ag": -0.19, "Zn": -0.2}, "charges_of_unlike_sites_e": {"Ag1": -0.02, "Ag2": -0.03, "Ag3": -0.27}, "mean_basin_volumes_Å3": {"La": 23.6, "Ag": 19.1, "Zn": 17.4}}, "ground_state": {"method": "r²SCAN", "program": "our DFT code", "energy_above_hull_meV_per_atom": 26, "magnetic_order": "none"}, "run_times": {"this_property": ["Our DFT code, r²SCAN single point with Bader charges (9 atoms, 576 k-points): 27 s on 4 vCPUs (AMD EPYC)."]}}